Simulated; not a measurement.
{"formula": "Nd4GaSbS9", "space_group": "Aea2", "property": "refractive index and optical absorption", "method": {"name": "r²SCAN by independent particles, moved to HSE06's gap, without excitons, local fields, phonons or spin–orbit coupling", "program": "our DFT code", "known_error": "We have no test with 4f electrons held in the core, and in our tests on 54 other crystals with direct gaps over 1.2 eV, it missed the refractive index measured below the gap by 3% on average."}, "notes": ["Local fields, which are strong in a molecule or a molecular ion, would lower the index most along its bonds, and can halve the birefringence. If p, d or f levels of Sb form a band edge, spin–orbit coupling mixes them, which can brighten a weak or forbidden transition, though not one that parity forbids. The 4f electrons of Nd are held in the core, so every transition from or to them is missing, and the real crystal can absorb light below these onsets.", "The onsets share the error of HSE06's gap. In our tests on six semiconductors with 4f electrons in the core, HSE06's gap was narrower than the measured one, mostly an edge of absorption, by 0.35 eV on average and by up to 0.6.", "Coordinates of k are in the reciprocal axes of the conventional cell.", "The remaining notes are on the crystal's structure and ground state.", "Nd is calculated as trivalent, with its 4f electrons held in the core, so their moment and levels are left out. Its PAW file is pslibrary's, regenerated with an added f projector that was set by agreement with VASP.", "The gap in r²SCAN is usually too narrow, but the 4f levels that are left out, above all Pr's and Tb's, can really lie inside a wide gap, and make the real one narrower still.", "The ground state's values with spin–orbit coupling are our DFT code's without it, plus the changes that VASP finds in r²SCAN, since our DFT code can't add it with our PAW files that hold 4f electrons in the core."], "caution": "Some of these results are doubtful; see the notes after them.", "values": {"refractive_index_at_long_wavelengths": 2.63, "electronic_permittivity": 6.9, "refractive_index_at_589_nm": 2.82, "refractive_index_at_589_nm_by_polarisation": {"along a": 2.91, "along b": 2.81, "along c": 2.74}, "birefringence_at_long_wavelengths": 0.124, "birefringence_at_589_nm": 0.166, "abbe_number": 10, "onset_of_direct_absorption_at_1_per_μm_eV": 3.14, "onset_above_band_gap_eV": 0.1, "onset_of_direct_absorption_at_10_per_μm_eV": 3.33, "direct_absorption_at_589_nm_per_μm": 0, "efficiency_of_an_ideal_solar_cell_0.5_μm_thick_by_direct_absorption_percent": 3.1}, "structure": {"cell": {"a": 13.83, "b": 14.256, "c": 14.488}, "sites": [["Nd", "8b", 0.1001, 0.173, 0], ["Nd", "8b", 0.1043, 0.1111, 0.4479], ["Nd", "8b", 0.1822, 0.1663, 0.7171], ["Nd", "8b", 0.1857, 0.3914, 0.4892], ["Ga", "8b", 0.0924, 0.3961, 0.2268], ["Sb", "8b", 0.1138, 0.4232, 0.763], ["S", "4a", 0, 0, 0.0058], ["S", "4a", 0, 0, 0.6395], ["S", "8b", 0.0049, 0.1914, 0.8204], ["S", "8b", 0.0693, 0.2529, 0.5749], ["S", "8b", 0.0798, 0.0917, 0.251], ["S", "8b", 0.1004, 0.4097, 0.932], ["S", "8b", 0.1878, 0.3045, 0.1329], ["S", "8b", 0.1998, 0.4857, 0.3113], ["S", "8b", 0.2463, 0.2336, 0.3842], ["S", "8b", 0.2521, 0.0582, 0.5693]], "relaxed_in": "r²SCAN", "starting_structure": "a measured one from the Crystallography Open Database"}, "ground_state": {"method": "r²SCAN", "program": "our DFT code", "energy_above_hull_meV_per_atom": 0, "magnetic_order_without_4f_moments": "none"}, "notes_on_the_results": {"notes": ["Every transition is moved up by 0.52 eV, which makes the least direct gap 3.10 eV, as in HSE06. The band gap in HSE06 is 3.04 eV, and without phonons nothing is absorbed between the two.", "The transition across r²SCAN's least direct gap, at the zone-boundary point k = (0, 0, 1), is forbidden or nearly so: its Kane energy 2|p|²/m is under 0.01 eV. The first transition at that point whose mean Kane energy is 1 eV or more lies 0.25 eV higher.", "The polarisations' onsets lie close together: their spread, from where one reaches 1 per μm to where all do, is 0.04 eV.", "Up to 10 eV, the mean ε₂, smoothed by 0.1 eV, has a peak of 9.7 at 5.4 eV.", "Sunlight (AM1.5G) offers 1.6 mA/cm² above the band gap of 3.04 eV, of which a film 500 nm thick on a mirror, with no reflection at its front, absorbs 1.2 by direct transitions. With only the radiative loss of a perfect absorber with that gap, a film's efficiency would be 3.1%.", "Spin–orbit coupling, which is left out, narrows the least direct gap by an estimated 0.05 eV, and may move the onsets by as much."]}, "run_times": {"this_property": ["Our DFT code, HSE06 single point with band energies (60 atoms, 4 k-points, bands at 5 k-points): 33 min on 32 vCPUs (Intel Xeon).", "Our DFT code, r²SCAN single point with independent-particle optics (60 atoms, 16 k-points, 593 bands, k·p interpolation between the k-points): 5.0 min on 16 vCPUs (Intel Xeon).", "Our DFT code, r²SCAN single point with independent-particle optics (60 atoms, 16 k-points, 1 k-point for the optics, 196 empty bands): 4.0 min on 16 vCPUs (Intel Xeon).", "Together these used 20 vCPU-hours."]}}